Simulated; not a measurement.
{"formula": "Ho6MnTe2", "space_group": "P-62m", "property": "phonon spectrum", "method": {"name": "harmonic phonons by finite displacements in r²SCAN+rVV10", "program": "Our DFT code for the forces and phonopy 4.13 for the interpolation, with our own scripts for the force constants and sums", "known_error": "In our tests on crystals that r²SCAN makes magnetic metals, the highest optical frequency at Γ, without any longitudinal shift, was typically 4% from the measured one and at worst 19% (12 crystals), but it gave a stable ferromagnet (hcp Co) a large imaginary mode in two programs."}, "notes": ["The force constants are from frozen waves at 6 distinct wavevectors, on a superlattice that is at least 16 Å across.", "The electrons are smeared by 0.15 eV, which weakens any anomaly that comes from the Fermi surface.", "The sums over the modes are given whether or not the crystal survives to each temperature, and leave out anharmonicity, thermal expansion, the electrons' part and the spins' part.", "The forces are those of its calculated ferrimagnetic order at 0 K.", "The sums also lack the part of the 4f electrons that are held in the core.", "The k-points can move a metal's low modes far: in our tests a denser mesh raised one by half in one metal, and made a large imaginary one real in another.", "An instability that the Fermi surface causes between the calculated wavevectors could be missed, as could a weak one to a uniform strain.", "The Debye temperature is that of a Debye spectrum with the same mean frequency, and can lie far from the usual one, which rests on the sound waves.", "The dispersion's lines are in the reciprocal axes of the conventional cell, and run from Γ up to the wave that doubles the primitive cell. A point with * is interpolated, which is least sure for the lowest branches, and can make a real mode imaginary.", "Our tests of these vibrations against measurement had no crystal with a partly filled 4f shell in the core.", "The values leave out spin–orbit coupling.", "The remaining notes are on the crystal's structure and ground state.", "Ho is calculated as trivalent, with its 4f electrons held in the core, so their moment and levels are left out. Its PAW file is pslibrary's, regenerated with an added f projector that was set by agreement with VASP.", "The ground state's values with spin–orbit coupling are our DFT code's without it, plus the changes that VASP finds in r²SCAN, since our DFT code can't add it with our PAW files that hold 4f electrons in the core.", "r²SCAN+rVV10 can give a metal moments that are too large, or that the real one lacks, and can choose the wrong order."], "values": {"has_imaginary_modes": false, "highest_frequency_cm-1": 216, "optical_frequencies_at_gamma_cm-1": [73, 73, 74, 77, 77, 82, 87, 88, 91, 91, 95, 95, 107, 107, 109, 115, 122, 127, 127, 132, 132, 156, 156, 213], "frequencies_at_zone_boundary_cm-1": {"M": [36, 49, 49, 56, 67, 71, 74, 76, 78, 80, 85, 91, 94, 95, 103, 106, 106, 107, 109, 112, 127, 134, 136, 137, 150, 154, 212], "L": [53, 61, 64, 70, 71, 73, 79, 81, 83, 86, 88, 90, 92, 93, 95, 98, 109, 110, 113, 114, 127, 127, 130, 132, 153, 154, 216], "A": [56, 56, 68, 74, 74, 74, 79, 79, 81, 86, 86, 89, 89, 94, 97, 97, 105, 109, 109, 113, 124, 124, 135, 135, 150, 150, 215]}, "dispersion_cm-1": {"(ζ, 0, 0)": {"ζ = 0": [0, 0, 0, 73, 73, 74, 77, 77, 82, 87, 88, 91, 91, 95, 95, 107, 107, 109, 115, 122, 127, 127, 133, 133, 156, 156, 213], "ζ = 1/4*": [20, 27, 39, 63, 70, 73, 73, 79, 81, 83, 88, 90, 92, 100, 101, 102, 105, 109, 114, 115, 127, 131, 134, 136, 153, 155, 213], "ζ = 1/2": [36, 49, 49, 56, 67, 71, 74, 76, 78, 80, 85, 91, 94, 95, 103, 106, 106, 107, 109, 112, 127, 134, 136, 137, 150, 154, 212]}, "(ζ, ζ, 0)": {"ζ = 0": [0, 0, 0, 73, 73, 74, 77, 77, 82, 87, 88, 91, 91, 95, 95, 107, 107, 109, 115, 122, 127, 127, 133, 133, 156, 156, 213], "ζ = 1/3*": [47, 47, 53, 54, 62, 62, 77, 77, 80, 85, 85, 93, 93, 95, 100, 103, 106, 106, 110, 110, 132, 132, 137, 137, 151, 151, 212], "ζ = 1/2": [36, 49, 49, 56, 67, 71, 74, 76, 78, 80, 85, 91, 94, 95, 103, 106, 106, 107, 109, 112, 127, 134, 136, 137, 150, 154, 212]}, "(0, 0, ζ)": {"ζ = 0": [0, 0, 0, 73, 73, 74, 77, 77, 82, 87, 88, 91, 91, 95, 95, 107, 107, 109, 115, 122, 127, 127, 133, 133, 156, 156, 213], "ζ = 1/4": [46, 46, 54, 67, 67, 71, 82, 83, 83, 87, 87, 89, 89, 92, 100, 101, 101, 109, 112, 120, 127, 127, 132, 132, 156, 156, 215], "ζ = 1/2": [56, 56, 68, 74, 74, 74, 79, 79, 81, 86, 86, 89, 89, 94, 97, 97, 105, 109, 109, 113, 124, 124, 135, 135, 150, 150, 215]}}, "density_of_states": {"bin_width_cm-1": 20, "percent_of_modes": [0, 2, 9, 18, 28, 18, 15, 7, 0, 0, 4]}, "mean_frequency_cm-1": 101, "mean_frequency_by_element_cm-1": {"Ho": 91, "Mn": 156, "Te": 104}, "debye_temperature_of_the_mean_frequency_K": 194, "widest_gap_cm-1": 56, "branch_groups": [{"branches": 24, "range_cm-1": [0, 137], "kinetic_energy_percent": {"Ho": 72, "Te": 25}}, {"branches": 2, "range_cm-1": [150, 156], "kinetic_energy_percent": {"Mn": 73, "Ho": 25}}, {"branches": 1, "range_cm-1": [212, 216], "kinetic_energy_percent": {"Mn": 89, "Ho": 11}}], "zero_point_energy_meV_per_atom": 18.8, "vibrational_free_energy_meV_per_atom": {"50 K": 18, "100 K": 10, "200 K": -19, "298 K": -60, "600 K": -230, "1000 K": -516}, "vibrational_entropy_J_per_K_mol_atoms": {"50 K": 7.5, "100 K": 19.6, "200 K": 35.2, "298 K": 44.8, "600 K": 62.0, "1000 K": 74.7}, "isochoric_heat_capacity_J_per_K_mol_atoms": {"50 K": 13.4, "100 K": 20.8, "200 K": 23.8, "298 K": 24.4, "600 K": 24.8, "1000 K": 24.9}, "isochoric_specific_heat_at_298_K_J_per_g_K": 0.169, "mean_on_site_force_constant_N_per_m": {"Ho": 88, "Mn": 87, "Te": 86}, "rms_displacement_along_one_axis_at_298_K_Å": {"Ho": 0.09, "Mn": 0.104, "Te": 0.089}, "rms_displacement_along_one_axis_at_0_K_Å": {"Ho": 0.036, "Mn": 0.048, "Te": 0.038}, "rms_displacement_by_axis_at_298_K_Å": {"Ho": {"c": 0.095, "perpendicular to c": 0.087}, "Mn": {"c": 0.083, "perpendicular to c": 0.113}, "Te": {"c": 0.093, "perpendicular to c": 0.087}}}, "structure": {"cell": {"a": 8.173, "c": 4.1}, "sites": [["Ho", "3f", 0.3966, 0, 0], ["Ho", "3g", 0.7599, 0, 0.5], ["Mn", "1a", 0, 0, 0], ["Te", "2d", "1/3", "2/3", 0.5]], "relaxed_in": "r²SCAN+rVV10", "starting_structure": "a calculated one from the Materials Project"}, "ground_state": {"method": "r²SCAN+rVV10", "program": "our DFT code", "energy_above_hull_meV_per_atom": 0, "magnetic_order_without_4f_moments": "ferrimagnetic"}, "notes_on_the_results": {"notes": ["The zone's boundary is listed only where a wave doubles the cell. The softest mode there has 76% of its kinetic energy on Ho and 16% on Te, and moves the atoms mostly perpendicular to c."]}, "run_times": {"this_property": ["Our DFT code, r²SCAN+rVV10 single point, 40 runs (spin-polarised): from 50 s (9 atoms, 432 k-points) to 27 min (36 atoms, 108 k-points) on 16 vCPUs, summing to 6.5 h.", "phonopy, phonon spectrum and thermal properties from given force constants (9 atoms): 2 s on 4 vCPUs (AMD EPYC).", "phonopy, phonon density of states from given force constants (9 atoms): 2 s on 4 vCPUs (AMD EPYC).", "phonopy, phonon dispersion from given force constants (9 atoms): 2 s on 4 vCPUs (AMD EPYC).", "Together these used 103 vCPU-hours."]}}